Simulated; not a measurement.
{"fragment": "CH3C(C)CH2", "formula": "C4H5", "face": "Ru(0001)", "about": "Part of a network of reactions for the thermal atomic layer deposition of Ru on itself. The slab was cut from the crystal at rev-vdW-DF2's lattice (a = 2.711, c = 4.276 Å), and is 6.4 Å thick, with its lowest 50% of atoms held. In rev-vdW-DF2's tests of this slab with Cl, CO and an adatom, a finer k-mesh than the energies' moved an energy of adsorption by up to 0.01 eV (0.5%), a wider cell (where the site was the same) by 0.01 eV (0.6%), and more held layers by 0.07 eV (3.3%), where the percentages are of those energies' mean size.", "method": "Plane-wave PAW DFT. rev-vdW-DF2 made the structures and vibrations, from starts that learned potentials proposed, and r²SCAN+rVV10, optB88-vdW and RPBE are single points on those structures. optB88-vdW is close kin to rev-vdW-DF2, so their agreement shows little, and RPBE has no dispersion, so it binds large fragments too weakly. A star marks what is adsorbed. Each fragment is alone in its cell on a clean face, where a film that grows is crowded and rough. Energies are electronic, with no zero-point energy unless they say so. The slab is Ru64, with its lowest 32 atoms held, in a cell of 1.02 nm² by 25 Å, with a dipole correction. Its k-mesh is 2×2 shifted for structures and 3×3 shifted for energies, which are extrapolated from a Gaussian smearing of 0.2 eV. Each energy had a search for lower electronic states. rev-vdW-DF2's also tested for a magnet, and the other methods have spin only where it found one. Free molecules and solids were relaxed in rev-vdW-DF2 too, in cells and meshes of their own, and each method has one cutoff for them and the slab. Atoms count as bonded within 1.22 times the sum of their covalent radii plus 0.1 Å, and hollows of different stacking aren't told apart. Wavenumbers are with the slab held still, so by the reduced mass the stretch of a bond to one of its atoms is too low, by up to about half where that atom is much the lighter.", "search": "The learned potential PET-MAD relaxed 56 starts, which were made by docking it at random sites. It then tried 32 changes to the lowest. Another learned potential relaxed 96 more starts. DFT relaxed 4 of the proposed structures.", "known_errors": ["Against 9 binding energies of H, O and small molecules on Ru, Rh and Ir, derived from measurements, the mean absolute error was 0.33 eV (29% of the mean size) in rev-vdW-DF2, 0.49 (43%) in r²SCAN+rVV10, 0.33 (29%) in optB88-vdW and 0.29 (25%) in RPBE. In rev-vdW-DF2, all of them were too strong. RPBE's error is mostly that of NH₃ and two alkanes, which it binds too weakly or not at all. In rev-vdW-DF2, 7 differences between them of over 0.2 eV (0.61 on average) were 25% off, and 100% had the right sign. So rev-vdW-DF2 missed our pass mark (0.2 eV and 25%, with differences under 50% off and 85% right in sign). Trends between faces are barely tested. No measured case had a halogen, a precursor or a large ligand, or was on Mo or a compound.", "A random 75 early fragments were searched again, about three times as hard and from another seed. In rev-vdW-DF2 that found a state over 0.1 eV lower (3% of a mean formation energy) in 6 of them, by at most 0.8 eV. The larger ones among them had had about 50 to 65 starts on PET-MAD, where later ones have 112."], "formation_energy_eV": {"reaction": "4 CH4(g) → CH3C(C)CH2* + 5.5 H2(g)", "rev-vdW-DF2": 2.52, "r²SCAN+rVV10": 2.75, "optB88-vdW": 2.66, "RPBE": 4.05, "range": "1.53 eV, 51% of their mean size (0.23 eV without RPBE)", "signs": "agree"}, "in_rev-vdW-DF2": {"bonded": "C to 3 Ru; C to 1 Ru; C to 2 Ru", "bonds_to_the_slab_Å": {"C1–Ru(s)": [2.0, 2.01, 2.11], "C2–Ru(s)": [2.17], "C3–Ru(s)": [2.24, 2.43]}, "own_bonds_Å": {"C1–C2": 1.44, "C2–C3": 1.46, "C3–H4": 1.1, "C3–H5": 1.14, "C2–C6": 1.5, "C6–H7": 1.1, "C6–H8": 1.1, "C6–H9": 1.1}, "bader_charge_e": -0.62, "bader_charges_e": {"C1": -0.51, "C2": -0.05, "C3": -0.22, "H4": 0.05, "H5": 0.02, "C6": 0.03, "H7": 0.02, "H8": 0.02, "H9": 0.02}, "work_function_eV": {"clean": 5.3, "with_it": 4.64}, "d_band_centre_of_the_bonded_atoms_when_clean_eV": -1.46, "largest_move_of_a_slab_atom_Å": 0.12, "wavenumbers_cm-1": "99 129 174 218 275 344 404 486 512 587 712 844 953 990 993 1065 1208 1274 1348 1351 1417 1423 2521 2926 2987 3012 3016", "poses_and_their_eV_above_it_on_the_structures_mesh": [["C to 3 Ru; C to 1 Ru; C to 2 Ru", 0.0], ["C to 3 Ru; C to 1 Ru (×2)", 0.27], ["C to 3 Ru; C to 1 Ru; C to 2 Ru", 0.29], ["C to 3 Ru", 0.58]], "structure_Å": "C1 0.00 0.00 1.27; C2 -0.08 1.12 2.17; C3 -1.23 1.99 1.94; H4 -1.25 2.92 2.51; H5 -2.24 1.46 1.97; C6 0.94 1.42 3.23; H7 1.91 0.97 2.99; H8 1.07 2.51 3.35; H9 0.59 1.01 4.19; Ru(s) -1.41 -0.74 0.05; Ru(s) 1.45 -0.72 0.08; Ru(s) 0.03 1.75 0.09; Ru(s) -2.70 1.70 0.03"}, "run_times": ["a search for a fragment's poses with the learned potential PET-MAD (73 atoms): 208 s on 16 vCPUs (AMD EPYC).", "relaxations with a learned potential, and not DFT (73 atoms): 12 s on one shared H100.", "rev-vdW-DF2 relaxation of a slab, 5 runs (64 to 73 atoms): 29 to 150 s each on 16 vCPUs (AMD EPYC).", "rev-vdW-DF2 single point on a slab, with a search for lower electronic states, 3 runs (64 to 73 atoms): 18 to 319 s each on 16 vCPUs (AMD EPYC).", "r²SCAN+rVV10 single point on a slab, with a search for lower electronic states, 2 runs (64 to 73 atoms): 115 to 138 s each on 16 vCPUs (AMD EPYC).", "optB88-vdW single point on a slab, with a search for lower electronic states, 2 runs (64 to 73 atoms): 35 to 55 s each on 16 vCPUs (AMD EPYC).", "RPBE single point on a slab, with a search for lower electronic states, 2 runs (64 to 73 atoms): 31 to 39 s each on 16 vCPUs (AMD EPYC).", "rev-vdW-DF2 force constants of an adsorbate by finite differences in the DFT code, 2 runs (73 atoms): 382 to 527 s each on 16 vCPUs (AMD EPYC)."]}